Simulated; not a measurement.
{"formula": "C9H5N3S", "space_group": "P-1", "property": "relaxed structure and formation energy", "method": {"name": "r²SCAN+rVV10", "program": "dft", "known_error": "On molecular and organic crystals with hydrogen in our tests, none with a Hubbard U, it put 14 formation energies 0.1 eV per atom below their measured enthalpies, and made volumes 5% too small, on average. Its competing phases and elements may have used any of our builds. Put on one zero, their energies agreed within 0.13 meV per atom in nine of ten, but about one magnetic run in fifty ended in another state."}, "notes": ["The hull is built from a list of measured and predicted phases of these elements, in the same method. Most of those were relaxed by a learned potential and then loosely by DFT, which in a few left the potential's cell as it was.", "The formation energy leaves out zero-point energy, which matters with so much hydrogen.", "The cohesive energy is relative to free atoms, and not to free molecules.", "An organic compound can lie far above the hull and still keep, since its bonds change only over high barriers.", "The groups are judged by their atoms' distances, and leave out bonds to metals.", "A label such as C1 counts that element's sites, in the structure's order.", "The formation energy is relative to graphite, H₂ molecules, N₂ molecules and orthorhombic S₈.", "Our list of phases has no other structure of this formula, so none was compared.", "In a crystal of molecules, the gap in r²SCAN+rVV10 was typically 35 to 45% narrower than by G₀W₀ in our tests."], "values": {"formation_energy_eV_per_atom": 0.144, "energy_above_hull_meV_per_atom": 299, "cohesive_energy_eV_per_atom": 5.33, "band_gap_eV": 2.49, "gap_is_direct": false, "least_direct_gap_eV": 2.51, "density_g_per_cm3": 1.61, "volume_Å3_per_atom": 10.7, "magnetic_order": "none", "covalent_groups_of_non_metals_per_formula_unit": {"C9H5N3S": 1}, "dimensions_of_bonding": 0, "is_polar": false, "nearest_neighbours_Å": {"C–H": 1.08, "N–N": 1.3, "C–N": 1.31, "C–C": 1.37, "C–S": 1.72}, "neighbours": {"C1 and C7": "1 H at 1.09 Å, 1 N at 1.31 to 1.36 Å and 1 C at 1.37 to 1.41 Å (N–C–C 123 to 124°)", "C2": "1 N at 1.34 Å, 1 C at 1.41 Å (N–C–C 126°) and 1 S at 1.73 Å", "C3 and C5": "3 C at 1.41 to 1.42 Å", "C4 and C8": "1 H at 1.08 to 1.09 Å and 2 C at 1.37 to 1.41 Å (C–C–C 112 to 118°)", "C6": "1 N at 1.37 Å and 2 C at 1.41 and 1.42 Å", "C9": "1 H at 1.09 Å, 1 C at 1.37 Å and 1 S at 1.72 Å (C–C–S 114°)", "H1, H2, H3, H4 and H5": "1 C at 1.08 to 1.09 Å", "N1 and N3": "1 N at 1.30 Å and 1 C at 1.34 to 1.37 Å (N–N–C 119 to 120°)", "N2": "2 C at 1.31 and 1.36 Å (118° apart)", "S": "2 C at 1.72 and 1.73 Å (91° apart)"}, "lowest_mixture_of_other_formulas": [{"formula": "C", "share_of_atoms": 0.435}, {"formula": "C3H6N6", "space_group": "P2_1/c", "share_of_atoms": 0.324, "formation_energy_eV_per_atom": -0.23}, {"formula": "(NH4)2S5", "space_group": "P2_1/c", "share_of_atoms": 0.139, "formation_energy_eV_per_atom": -0.3, "structure_is_from": "the Materials Project"}, {"formula": "(NH4)2S", "space_group": "Fm-3m", "share_of_atoms": 0.102, "formation_energy_eV_per_atom": -0.377, "structure_is_from": "OQMD"}], "energy_above_that_mixture_meV_per_atom": 299}, "measured": ["Measured at 298 K: a = 6.834 Å, b = 7.656 Å, c = 8.847 Å, α = 104.17°, β = 101.38° and γ = 107.04° (Hansen et al., Acta Crystallographica E, 2007; COD 2215105). The relaxed volume is 6.2% smaller. In the measured cell, the relaxed fractional coordinates put every atom but H within 0.07 Å of its measured place, and every H within 0.25 Å. A measured place of H is often rough, above all where it was found with X-rays, which hardly see H and put it too near the atom that it is bonded to.", "Measured: volume 11.41 Å³/atom (293 K, diffraction)."], "structure": {"cell": {"a": 6.747, "b": 7.408, "c": 8.592, "alpha": 102.68, "beta": 100.8, "gamma": 107.22}, "sites": [["C", "2i", 0.0162, 0.4976, 0.1975], ["C", "2i", 0.0321, 0.9189, 0.7072], ["C", "2i", 0.054, 0.722, 0.4565], ["C", "2i", 0.1491, 0.6385, 0.3413], ["C", "2i", 0.1645, 0.8653, 0.6115], ["C", "2i", 0.1742, 0.3444, 0.582], ["C", "2i", 0.293, 0.4907, 0.7343], ["C", "2i", 0.3865, 0.9651, 0.6924], ["C", "2i", 0.4193, 0.0899, 0.8453], ["H", "2i", 0.084, 0.4291, 0.1063], ["H", "2i", 0.3231, 0.6807, 0.3684], ["H", "2i", 0.4683, 0.5449, 0.7634], ["H", "2i", 0.4291, 0.8145, 0.0649], ["H", "2i", 0.5171, 0.9429, 0.6441], ["N", "2i", 0.1845, 0.1483, 0.3368], ["N", "2i", 0.2024, 0.5671, 0.8414], ["N", "2i", 0.2878, 0.2778, 0.4808], ["S", "2i", 0.1845, 0.089, 0.8965]], "relaxed_in": "r²SCAN+rVV10", "before_relaxation": {"source": "a measured one from the Crystallography Open Database", "space_group": "P-1", "cell": {"a": 6.834, "b": 7.656, "c": 8.847, "alpha": 104.17, "beta": 101.38, "gamma": 107.04}, "sites": [["C", "2i", 0.0154, 0.4995, 0.2039], ["C", "2i", 0.0331, 0.9192, 0.7026], ["C", "2i", 0.0527, 0.7205, 0.4579], ["C", "2i", 0.1468, 0.6372, 0.3458], ["C", "2i", 0.1623, 0.8631, 0.6119], ["C", "2i", 0.1725, 0.3437, 0.5831], ["C", "2i", 0.29, 0.4894, 0.7357], ["C", "2i", 0.3832, 0.9619, 0.6963], ["C", "2i", 0.414, 0.0865, 0.8444], ["H", "2i", 0.081, 0.441, 0.129], ["H", "2i", 0.297, 0.667, 0.352], ["H", "2i", 0.437, 0.542, 0.766], ["H", "2i", 0.455, 0.832, 0.077], ["H", "2i", 0.491, 0.943, 0.66], ["N", "2i", 0.1832, 0.1459, 0.3435], ["N", "2i", 0.202, 0.5644, 0.8378], ["N", "2i", 0.2858, 0.2761, 0.4857], ["S", "2i", 0.1834, 0.0899, 0.8895]]}}, "notes_on_the_results": {"notes": ["DFT reaches this structure both by itself and after a learned potential has taken the relaxation's first steps. No distortion of lower symmetry was looked for, except any that an order of spins or orbitals brings, so the crystal may be unstable against one.", "Its volume ends 6% smaller than in the measured structure from which it began. The calculation leaves out thermal and zero-point expansion.", "The strongest bonds, judged by their lengths, form separate C₉H₅N₃S groups, and the shortest contact between those is H–N at 2.25 Å. Between atoms other than H it is C–N at 3.28 Å.", "No moments survive from a start with parallel spins.", "The band gap is indirect, from the zone-boundary point k = (0.5, 0, −0.5) to the zone-boundary point k = (−0.5, 0.5, 0.5). The least direct gap lies at the zone-boundary point k = (−0.5, 0.5, 0.5). Here k is in the reciprocal axes of the conventional cell."]}, "run_times": {"relaxation_and_ground_state": ["The learned potential PET-MAD, first guess at the structure, which DFT may not use (36 atoms): 26 s on 4 vCPUs (AMD EPYC).", "r²SCAN+rVV10 single point, 2 runs (36 atoms, 36 k-points, spin-polarised): 17 to 41 s each on 16 vCPUs (Intel Xeon).", "r²SCAN+rVV10 relaxation, 4 runs (36 atoms): from 10 s (36 k-points, 2 steps) to 28 s (18 k-points, 13 steps) on 16 vCPUs, summing to 83 s.", "r²SCAN+rVV10 single point with band energies, 2 runs (36 atoms, 36 k-points): 9 s (bands at 104 k-points) and 14 s (bands at 53 k-points) on 16 vCPUs.", "Together these used 45 vCPU-minutes."]}}